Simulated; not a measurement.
{"formula": "Na3SbO3", "space_group": "I-43m", "property": "piezoelectric response", "method": {"name": "r²SCAN, from the Berry phases and stresses of strained cells, the Born charges and the vibrations at Γ, at 0 K", "program": "dft", "known_error": "In our tests of r²SCAN on three crystals like wurtzite, d₃₃ was 2 to 20% from the measured one, and a soft crystal's coefficients, or those whose electrons' and atoms' parts largely cancel, can be much further off."}, "notes": ["The coefficients are the independent ones of one domain, in Voigt's notation, with x along a and y in the plane of a and b. e is for a held strain, and d for a free crystal. Both change sign in the inverted crystal.", "The values leave out spin–orbit coupling.", "The remaining notes are on the crystal's structure and ground state.", "The gap in r²SCAN is typically 20 to 30% too narrow, by our tests."], "caution": "Some of these results are doubtful; see the notes after them.", "values": {"largest_longitudinal_e_C_per_m2": 0.05, "largest_longitudinal_d_pC_per_N": 0.7, "largest_shear_d_pC_per_N": 1.2, "size_of_hydrostatic_d_pC_per_N": 0.0, "largest_longitudinal_g_mV_m_per_N": 12.3, "largest_thickness_coupling_k2_percent": 0.0, "largest_shear_thickness_coupling_k2_percent": 0.1, "largest_clamped_film_e31f_C_per_m2": 0.04, "largest_harvesting_figure_GPa": 0.03, "e_C_per_m2": {"e14": -0.04}, "d_pC_per_N": {"d14": -1.2}, "elastic_constants_GPa": {"C11": 90.6, "C12": 23.3, "C44": 32.2}}, "structure": {"cell": {"a": 9.465}, "sites": [["Na", "24g", 0.1216, 0.1216, 0.3972], ["Sb", "8c", 0.3547, 0.3547, 0.3547], ["O", "24g", 0.1304, 0.1304, 0.6486]], "relaxed_in": "r²SCAN", "starting_structure": "a calculated one from the Materials Project"}, "ground_state": {"method": "r²SCAN", "program": "dft", "energy_above_hull_meV_per_atom": 0, "magnetic_order": "none"}, "notes_on_the_results": {"notes": ["The longitudinal e is largest in size along [111], at −0.05 C/m². Of that, 0.00 comes from the electrons with the atoms held, and −0.05 from the atoms' shifts.", "A plate's most nearly longitudinal thickness vibration has a coupling k² of under 0.1%, however the plate is cut. A shear thickness vibration's k² is up to 0.1%, with the normal along [110]. Its motion is along (x, y, z) = (0.00, 0.00, 1.00), with an e of 0.04 C/m² in size and a stiffness at zero field of 32.2 GPa. The static permittivity along that normal is 6.5.", "In a film that its substrate holds in the plane, the transverse coefficient e₃₁,f, which is the charge on its faces for a stretch in the plane, is up to 0.04 C/m² in size, with the film's normal along (x, y, z) = (0.36, 0.36, 0.86). The harvesting figure e₃₁,f²/ε is under 0.1 GPa.", "In size, the largest longitudinal d is 0.7 pC/N, along [111]. The largest voltage coefficient g of a plate with electrodes on its faces, which is d over the free crystal's permittivity, both along its normal, is 12.3 mV m/N, along [111]. The largest shear coefficient of any cut is 1.2 pC/N in size, with the field along [001], and the shear in the plane normal to the field. The crystal isn't polar, so an equal pressure on all sides gives no polarisation.", "No total e here reaches 0.1 C/m², and two programs' values can differ by 0.02 C/m², so e and the figures that follow from it are rough."]}, "run_times": {"this_property": ["r²SCAN DFPT Γ-point phonons, permittivity and Born charges with their ground state (28 atoms, 3×3×3 k-mesh, further k-points of its own for the field's response): 50 s on 16 vCPUs (AMD EPYC).", "r²SCAN single point with Berry-phase polarisation, 3 runs (28 atoms, 3×3×3 k-mesh): 16 to 26 s each on 4 vCPUs (AMD EPYC), summing to 67 s.", "Together these used 18 vCPU-minutes."]}}